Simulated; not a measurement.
{"step": "OBO* → BO* + O*", "face": "Ru(0001)", "about": "Part of a survey of atoms and small clusters of C, B, Si and P, some with N or O, which a precursor or co-reactant might leave in the thermal atomic layer deposition of Ru on itself. The slab was cut from the crystal at rev-vdW-DF2's lattice (a = 2.711, c = 4.276 Å), and is 6.4 Å thick, with its lowest 50% of atoms held. In rev-vdW-DF2's tests of this slab with Cl, CO and an adatom, a finer k-mesh than the energies' moved an energy of adsorption by up to 0.01 eV (0.5%), a wider cell (where the site was the same) by 0.01 eV (0.6%), and more held layers by 0.07 eV (3.3%), where the percentages are of those energies' mean size.", "method": "Plane-wave PAW DFT in our DFT code. rev-vdW-DF2 made the structures and vibrations, from starts that learned potentials proposed, and r²SCAN+rVV10, optB88-vdW and RPBE are single points on those structures. optB88-vdW is close kin to rev-vdW-DF2, so their agreement shows little, and RPBE has no dispersion, so it binds large fragments too weakly. A star marks what is adsorbed. Each fragment is alone in its cell on a clean face, where a film that grows is crowded and rough. Energies are electronic, with no zero-point energy unless they say so. The slab is Ru64, with its lowest 32 atoms held, in a cell of 1.02 nm² by 22.5 Å, with a dipole correction. Its k-mesh is 2×2 shifted for structures and 3×3 shifted for energies, which are extrapolated from a Gaussian smearing of 0.2 eV. Each energy had a search for lower electronic states. rev-vdW-DF2's also tested for a magnet, and the other methods have spin only where it found one. Wavenumbers are with the slab held still, so by the reduced mass the stretch of a bond to one of its atoms is too low, by up to about half where that atom is much the lighter. Reactants and products are each at their lowest found, and apart, from runs that aren't among those timed here. Atoms count as bonded within 1.22 times the sum of their covalent radii plus 0.1 Å, and hollows of different stacking aren't told apart.", "search": "The learned potential PET-MAD began 18 scans and 40 guesses with the bonds half made, and refined the lowest, which it also tried at 24 other places. Another learned potential climbed from 32 copies of the lowest tops. DFT tried 2 of the lowest paths, and a lower one may exist. Moves between sites and conformers are taken to be faster than the step. One calculator jumped between all these structures, which is the likely cause of any warning on its trajectory's energy.", "known_errors": ["Against 15 barriers of small molecules on Ru, Rh, Ir and NiAl, derived from measurements (three are those of functionals that match molecular beams, one of them RPBE), the mean absolute error was 0.41 eV (46% of the mean size) in rev-vdW-DF2, 0.50 (55%) in r²SCAN+rVV10, 0.35 (39%) in optB88-vdW and 0.16 (18%) in RPBE. On average rev-vdW-DF2 put the 7 from the gas 0.56 eV (77%) too low, the 5 splittings on the surface 0.29 eV (31%) too low and the 3 recombinations 0.28 eV (22%) too high. In rev-vdW-DF2, 29 differences between them of over 0.2 eV (0.87 on average) were 58% off, and 86% had the right sign. So rev-vdW-DF2 missed our pass mark (0.2 eV and 25%, with differences under 50% off and 85% right in sign). RPBE met it. Trends between faces are barely tested. No measured case had a halogen, a precursor or a large ligand, or was on Mo or a silicide.", "No measured case had B, Si, P, a bare cluster or a C–C scission, and the error in an energy of formation grows with each atom.", "A random 162 steps were searched again on PET-MAD alone, about three times as hard and from another seed. In rev-vdW-DF2 its top was over 0.1 eV lower (about 14% of a typical barrier) in 24, and that much higher in 11. Only 10 of the lower ones were converged saddles that lead to the products, and those were at most 0.5 eV lower.", "As a test of the program alone, VASP made r²SCAN+rVV10 single points on the same structures for 1099 steps of smaller fragments without spin. Its barriers differed from our DFT code's by a mean 0.004 eV (0.6% of their mean size), and by at most 0.03."], "outcome": "The top is a saddle that was converged on DFT's forces, with a negative curvature along its mode. DFT relaxations from its two sides gave the structures before and after it. Those could stop at 0.05 eV/Å, so either may be a shelf and no true minimum.", "top_above_the_reactants_eV": {"rev-vdW-DF2": 1.03, "r²SCAN+rVV10": 1.06, "optB88-vdW": 1.11, "RPBE": 1.17, "range": "0.14 eV, 13% of their mean size (0.08 eV without RPBE)"}, "reaction_energy_eV": {"rev-vdW-DF2": 0.06, "r²SCAN+rVV10": 0.0, "optB88-vdW": 0.14, "RPBE": 0.2, "range": "0.20 eV, of values near zero (0.14 eV without RPBE)", "signs": "too near zero to tell"}, "rates": {"about": "By transition-state theory, at kT/h over the highest in free energy of the top and the two sides, with no tunnelling, diffusion or count of equivalent paths. Where two fragments meet, a constant is per site, and is to be multiplied by both coverages. The adsorbate's atoms vibrate harmonically on a rigid slab, with imaginary modes and those under 50 cm⁻¹ raised to that, which understates the entropy of what is loosely bound.", "°C": [200, 300, 400], "forward": {"rev-vdW-DF2_zero_point_change_to_the_top_eV": -0.05, "rev-vdW-DF2_prefactor_over_the_top_at_300_°C_per_s": "1.6e+12", "log10_rate_constant_per_s": {"rev-vdW-DF2": [1.7, 3.5, 4.8], "r²SCAN+rVV10": [1.3, 3.3, 4.6], "optB88-vdW": [0.8, 2.9, 4.3], "RPBE": [0.2, 2.3, 3.8], "range": [1.5, 1.2, 1.0], "range_without_RPBE": [0.9, 0.6, 0.5]}}, "backward": {"rev-vdW-DF2_zero_point_change_to_the_top_eV": -0.01, "rev-vdW-DF2_prefactor_over_the_top_at_300_°C_per_s": "3.0e+12", "log10_rate_constant_per_s": {"rev-vdW-DF2": [2.2, 4.0, 5.3], "r²SCAN+rVV10": [1.3, 3.3, 4.7], "optB88-vdW": [2.2, 4.0, 5.3], "RPBE": [2.3, 4.1, 5.4], "range": [1.0, 0.8, 0.7], "range_without_RPBE": [0.9, 0.7, 0.6]}}}, "in_rev-vdW-DF2": {"apart": {"OBO*": "O to 1 Ru (×2); B to 2 Ru", "BO*": "B to 3 Ru; O to 1 Ru", "O*": "O to 3 Ru"}, "along_the_path": {"before": {"eV_against_the_top_on_the_structures_mesh": -0.9, "parting_O1–B2_Å": 1.31, "bonded": "O to 2 Ru; B to 3 Ru; O to 1 Ru"}, "top": {"eV_against_the_top_on_the_structures_mesh": 0.0, "parting_O1–B2_Å": 1.82, "bonded": "O to 3 Ru; B to 2 Ru; O to 1 Ru"}, "after": {"eV_against_the_top_on_the_structures_mesh": -0.95, "parting_O1–B2_Å": 3.62, "bonded": "O to 3 Ru; B to 2 Ru; O to 1 Ru"}}, "at_the_top": {"bonds_to_the_slab_Å": {"O1–Ru(s)": [2.06, 2.1, 2.15], "B2–Ru(s)": [2.02, 2.29], "O3–Ru(s)": [2.29]}, "own_bonds_Å": {"O1–B2": 1.82, "B2–O3": 1.27}, "bader_charge_e": -0.95, "bader_charges_e": {"O1": -0.94, "B2": 1.35, "O3": -1.36}, "work_function_eV": {"clean": 5.3, "with_it": 5.61}, "d_band_centre_of_the_bonded_atoms_when_clean_eV": -1.46, "largest_move_of_a_slab_atom_Å": 0.1, "wavenumbers_cm-1": "436i 127 193 296 308 330 441 510 1521", "structure_Å": "O1 0.00 0.00 1.40; B2 -1.03 1.47 1.67; O3 -2.15 1.50 2.28; Ru(s) -1.29 -0.85 0.04; Ru(s) 0.18 1.61 0.06; Ru(s) 1.50 -0.79 0.07; Ru(s) -2.64 1.57 0.05"}}, "run_times": ["a search for a fragment's poses with the learned potential PET-MAD (67 atoms): 456 s on 16 vCPUs (Intel Xeon).", "a search for a step's saddles with the learned potential PET-MAD (67 atoms): 363 s on 16 vCPUs (AMD EPYC).", "rev-vdW-DF2 search for a saddle and its ends in our DFT code, with the learned potential PET-MAD choosing the steps (67 atoms): 447 s on 16 vCPUs (AMD EPYC).", "rev-vdW-DF2 relaxation of a slab in our DFT code (64 atoms): 29 s on 16 vCPUs (AMD EPYC).", "rev-vdW-DF2 single point on a slab in our DFT code, with a search for lower electronic states, 3 runs (64 to 67 atoms): 16 to 310 s each on 16 vCPUs (AMD EPYC).", "r²SCAN+rVV10 single point on a slab in our DFT code, with a search for lower electronic states, 2 runs (64 to 67 atoms): 130 to 136 s each on 16 vCPUs (AMD EPYC).", "optB88-vdW single point on a slab in our DFT code, with a search for lower electronic states, 2 runs (64 to 67 atoms): 32 to 184 s each on 16 vCPUs (AMD EPYC, Intel Xeon).", "RPBE single point on a slab in our DFT code, with a search for lower electronic states, 2 runs (64 to 67 atoms): 24 to 59 s each on 16 vCPUs (AMD EPYC, Intel Xeon).", "searches for saddles and their ends with a learned potential, and not DFT (67 atoms): 15 s on one shared H100.", "rev-vdW-DF2 force constants of an adsorbate by finite differences in our DFT code (67 atoms): 571 s on 16 vCPUs (Intel Xeon)."]}